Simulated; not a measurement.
{"formula": "Ba2P7Br", "space_group": "P2_1/m", "property": "effective masses", "method": {"name": "r²SCAN+rVV10 without spin–orbit coupling or phonons, as the bare bands' conductivity masses, averaged over each edge's carriers at 300 K", "program": "The DFT code and BoltzTraP2 26.3.1", "known_error": "In our tests against HSE06 with spin–orbit coupling, r²SCAN's mean masses were 8% off for the electrons of 12 semiconductors and 13% off for the holes of nine, which were mostly too light."}, "notes": ["A carrier's mass is the harmonic mean over directions.", "The distance to the next band is the least at one k-point, among the states within 0.1 eV of the edge.", "Coordinates of k are in the reciprocal axes of the conventional cell.", "The remaining notes are on the crystal's structure and ground state.", "The gap in r²SCAN+rVV10 is typically 20 to 30% too narrow, by our tests."], "values": {"electron_mass_mₑ": 0.74, "electron_masses_by_direction_mₑ": {"along b": 0.49, "at 5° from [10−1]": 0.9, "at 22° from the normal to the bc plane": 1.1}, "electron_density_of_states_mass_mₑ": 1.2, "effective_density_of_conduction_states_at_300_K_per_cm3": 3.3e+19, "conduction_bottom_at": "zone-boundary point k = (0.5, 0.5, 0)", "distance_to_the_next_conduction_band_eV": 0.0, "hole_mass_mₑ": 0.66, "hole_masses_by_direction_mₑ": {"along b": 0.24, "at 4° from a": 3.3, "at 4° from the normal to the ab plane": 28}, "hole_density_of_states_mass_mₑ": 1.8, "effective_density_of_valence_states_at_300_K_per_cm3": 5.9e+19, "valence_top_at": "zone-boundary point k = (0, 0, 0.5)", "distance_to_the_next_valence_band_eV": 0.04}, "structure": {"cell": {"a": 6.323, "b": 6.851, "c": 11.892, "beta": 95.88}, "sites": [["Ba", "2e", 0.0666, 0.25, 0.352], ["Ba", "2e", 0.2869, 0.25, 0.9543], ["P", "2e", 0.4921, 0.25, 0.551], ["P", "2e", 0.8313, 0.25, 0.5929], ["P", "2e", 0.8328, 0.25, 0.7767], ["P", "4f", 0.3588, 0.079, 0.687], ["P", "4f", 0.3735, 0.5045, 0.1961], ["Br", "2e", 0.8459, 0.25, 0.0853]], "relaxed_in": "r²SCAN+rVV10", "starting_structure": "a calculated one from the Materials Project"}, "ground_state": {"method": "r²SCAN+rVV10", "program": "dft", "energy_above_hull_meV_per_atom": 0, "magnetic_order": "none"}, "notes_on_the_results": {"notes": ["Two bands meet at the conduction bottom."]}, "run_times": {"this_property": ["r²SCAN+rVV10 single point with band energies, 6 runs (20 atoms, 24 k-points): from 11 s (bands at 38 k-points) to 28 s (bands at 320 k-points) on 16 vCPUs (AMD EPYC), summing to 2.4 min.", "r²SCAN+rVV10 single point with band energies (20 atoms, 24 k-points, bands at 1 k-point): 10 s on 4 vCPUs (AMD EPYC).", "BoltzTraP2, band interpolation and Boltzmann transport (20 atoms, 7 bands, 767 irreducible k-points): 16 s on 4 vCPUs (AMD EPYC).", "Together these used 40 vCPU-minutes."]}}